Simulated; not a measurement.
{"step": "SiHF3* → SiHF2* + F*", "face": "Pt(111)", "about": "Part of a network of reactions for the thermal atomic layer deposition of Pt on itself. The slab was cut from the crystal at rev-vdW-DF2's lattice (a = 3.954 Å), and is 6.8 Å thick, with its lowest 50% of atoms held. In rev-vdW-DF2's tests of this slab with Cl, CO and an adatom, a finer k-mesh than the energies' moved an energy of adsorption by up to 0.02 eV (1.5%), a wider cell (where the site was the same) by 0.03 eV (1.7%), and more held layers by 0.04 eV (2.7%), where the percentages are of those energies' mean size.", "method": "Plane-wave PAW DFT in our DFT code. rev-vdW-DF2 made the structures and vibrations, from starts that learned potentials proposed, and r²SCAN+rVV10, optB88-vdW and RPBE are single points on those structures. optB88-vdW is close kin to rev-vdW-DF2, so their agreement shows little, and RPBE has no dispersion, so it binds large fragments too weakly. A star marks what is adsorbed. Each fragment is alone in its cell on a clean face, where a film that grows is crowded and rough. Energies are electronic, with no zero-point energy unless they say so. The slab is Pt76, with its lowest 38 atoms held, in a cell of 1.29 nm² by 25 Å, with a dipole correction. Its k-mesh is 2×2 shifted for structures and 3×3 shifted for energies, which are extrapolated from a Gaussian smearing of 0.2 eV. Each energy had a search for lower electronic states. rev-vdW-DF2's also tested for a magnet, and the other methods have spin only where it found one. Wavenumbers are with the slab held still, so by the reduced mass the stretch of a bond to one of its atoms is too low, by up to about half where that atom is much the lighter. Reactants and products are each at their lowest found, and apart, from runs that aren't among those timed here. For a metal complex that any cycle doses, a whole silane, H2, O2, O3 and N2O, that is only among the forms in which it lands from the gas. Free molecules and solids were relaxed in rev-vdW-DF2 too, in cells and meshes of their own, and each method has one cutoff for them and the slab. Atoms count as bonded within 1.22 times the sum of their covalent radii plus 0.1 Å, and hollows of different stacking aren't told apart.", "search": "The learned potential PET-MAD began 18 scans and 40 guesses with the bonds half made, and refined the lowest. Another learned potential climbed from 32 copies of the lowest tops. DFT tried 1 of the lowest paths, and a lower one may exist. Moves between sites and conformers are taken to be faster than the step. One calculator jumped between all these structures, which is the likely cause of any warning on its trajectory's energy.", "known_errors": ["Against 15 barriers of small molecules on Ru, Rh, Ir and NiAl, derived from measurements (three are those of functionals that match molecular beams, one of them RPBE), the mean absolute error was 0.41 eV (46% of the mean size) in rev-vdW-DF2, 0.50 (55%) in r²SCAN+rVV10, 0.35 (39%) in optB88-vdW and 0.16 (18%) in RPBE. On average rev-vdW-DF2 put the 7 from the gas 0.56 eV (77%) too low, the 5 splittings on the surface 0.29 eV (31%) too low and the 3 recombinations 0.28 eV (22%) too high. In rev-vdW-DF2, 29 differences between them of over 0.2 eV (0.87 on average) were 58% off, and 86% had the right sign. So rev-vdW-DF2 missed our pass mark (0.2 eV and 25%, with differences under 50% off and 85% right in sign). RPBE met it. Trends between faces are barely tested. No measured case had a halogen, a precursor or a large ligand, or was on Mo or a silicide.", "A random 162 steps were searched again on PET-MAD alone, about three times as hard and from another seed. In rev-vdW-DF2 its top was over 0.1 eV lower (about 14% of a typical barrier) in 24, and that much higher in 11. Only 10 of the lower ones were converged saddles that lead to the products, and those were at most 0.5 eV lower.", "As a test of the program alone, VASP made r²SCAN+rVV10 single points on the same structures for 1099 steps of smaller fragments without spin. Its barriers differed from our DFT code's by a mean 0.004 eV (0.6% of their mean size), and by at most 0.03."], "outcome": "The top is a saddle that was converged on DFT's forces, with a negative curvature along its mode. DFT relaxations from its two sides gave the structures before and after it. Those could stop at 0.05 eV/Å, so either may be a shelf and no true minimum. It's the highest point of a path of several stages, not all of which DFT followed.", "top_above_the_reactants_eV": {"rev-vdW-DF2": 1.08, "r²SCAN+rVV10": 0.98, "optB88-vdW": 1.12, "RPBE": 1.47, "range": "0.49 eV, 42% of their mean size (0.14 eV without RPBE)"}, "top_above_the_free_molecule_eV": {"rev-vdW-DF2": 0.87, "r²SCAN+rVV10": 0.64, "optB88-vdW": 0.82, "RPBE": 1.61, "range": "0.97 eV, 98% of their mean size (0.23 eV without RPBE)", "signs": "agree"}, "reaction_energy_eV": {"rev-vdW-DF2": 1.09, "r²SCAN+rVV10": 0.97, "optB88-vdW": 1.14, "RPBE": 1.36, "range": "0.39 eV, 34% of their mean size (0.17 eV without RPBE)", "signs": "agree"}, "rates": {"about": "By transition-state theory, at kT/h over the highest in free energy of the top and the two sides, with no tunnelling, diffusion or count of equivalent paths. Where two fragments meet, a constant is per site, and is to be multiplied by both coverages. The adsorbate's atoms vibrate harmonically on a rigid slab, with imaginary modes and those under 50 cm⁻¹ raised to that, which understates the entropy of what is loosely bound.", "°C": [200, 300, 400], "forward": {"rev-vdW-DF2_zero_point_change_to_the_top_eV": -0.04, "rev-vdW-DF2_prefactor_over_the_top_at_300_°C_per_s": "1.8e+11", "log10_rate_constant_per_s": {"rev-vdW-DF2": [0.2, 2.1, 3.5], "r²SCAN+rVV10": [1.3, 3.1, 4.3], "optB88-vdW": [-0.2, 1.8, 3.2], "RPBE": [-3.9, -1.2, 0.6], "range": [5.2, 4.3, 3.7], "range_without_RPBE": [1.5, 1.3, 1.1]}}, "backward": {"rev-vdW-DF2_zero_point_change_to_the_top_eV": 0.0, "rev-vdW-DF2_prefactor_over_the_top_at_300_°C_per_s": "7.3e+11", "log10_rate_constant_per_s": {"rev-vdW-DF2": [12.0, 12.0, 11.9], "r²SCAN+rVV10": [11.8, 11.8, 11.8], "optB88-vdW": [12.1, 12.1, 12.0], "RPBE": [10.8, 11.0, 11.1], "range": [1.3, 1.1, 0.9], "range_without_RPBE": [0.3, 0.3, 0.2]}}, "from_the_gas": {"about": "Of an ideal gas that is trapped at every collision, and then either leaves or takes this step, on 15 sites a nm².", "collisions_per_site_and_s_at_10_Pa": [8700.0, 7900.0, 7300.0], "log10_chance_per_collision": {"rev-vdW-DF2": [-13.1, -11.4, -10.1], "r²SCAN+rVV10": [-10.7, -9.4, -8.4], "optB88-vdW": [-12.6, -10.9, -9.7], "RPBE": [-21.0, -17.9, -15.6], "range": [10.3, 8.5, 7.2], "range_without_RPBE": [2.4, 2.0, 1.7]}}}, "in_rev-vdW-DF2": {"apart": {"SiHF3*": "no bond to the slab", "F*": "F to 1 Pt", "SiHF2*": "Si to 1 Pt"}, "along_the_path": {"before": {"eV_against_the_top_on_the_structures_mesh": -0.05, "parting_F1–Si2_Å": 1.77, "bonded": "F to 1 Pt; Si to 1 Pt"}, "top": {"eV_against_the_top_on_the_structures_mesh": 0.0, "parting_F1–Si2_Å": 2.19, "bonded": "F to 1 Pt; Si to 1 Pt"}, "after": {"eV_against_the_top_on_the_structures_mesh": -0.06, "parting_F1–Si2_Å": 2.95, "bonded": "F to 1 Pt; Si to 1 Pt"}}, "at_the_top": {"bonds_to_the_slab_Å": {"F1–Pt(s)": [2.06], "Si2–Pt(s)": [2.36]}, "own_bonds_Å": {"F1–Si2": 2.19, "Si2–H3": 1.48, "Si2–F4": 1.61, "Si2–F5": 1.64}, "bader_charge_e": -0.06, "bader_charges_e": {"F1": -0.64, "Si2": 2.86, "H3": -0.59, "F4": -0.84, "F5": -0.85}, "work_function_eV": {"clean": 5.95, "with_it": 6.41}, "d_band_centre_of_the_bonded_atoms_when_clean_eV": -2.18, "largest_move_of_a_slab_atom_Å": 0.13, "wavenumbers_cm-1": "117i 27 68 82 123 169 234 316 342 406 679 740 835 907 2182", "structure_Å": "F1 0.00 0.00 2.06; Si2 -1.64 -1.38 2.47; H3 -1.98 -0.16 3.24; F4 -0.44 -2.28 3.03; F5 -2.91 -2.34 2.87; Pt(s) 0.33 0.20 0.04; Pt(s) -1.92 -1.46 0.13"}}, "notes": ["SiHF3* is taken as it lands from the gas, with no full bond from its Si to the slab. A form with one may be much lower, and may be the one in which it lands on another face.", "In RPBE the reactant lies above the free molecule at this structure, so that method's rates here mean little."], "doubts": ["Some of these results are doubtful; see the notes after them."], "notes_on_the_results": {"doubts": ["On PET-MAD the molecule broke as it landed in 66 of 112 tries, so it probably also has a faster way to split than this one."]}, "run_times": ["a search for a fragment's poses with the learned potential PET-MAD (81 atoms): 655 s on 16 vCPUs (Intel Xeon).", "a search for a step's saddles with the learned potential PET-MAD (81 atoms): 1,248 s on 16 vCPUs (AMD EPYC).", "rev-vdW-DF2 search for a saddle and its ends in our DFT code, with the learned potential PET-MAD choosing the steps, 2 runs (81 atoms): 458 to 563 s each on 16 vCPUs (AMD EPYC, Intel Xeon).", "rev-vdW-DF2 relaxation of a slab in our DFT code (76 atoms): 85 s on 16 vCPUs (Intel Xeon).", "rev-vdW-DF2 single point on a slab in our DFT code, with a search for lower electronic states, 3 runs (76 to 81 atoms): 26 to 876 s each on 16 vCPUs (AMD EPYC, Intel Xeon).", "r²SCAN+rVV10 single point on a slab in our DFT code, with a search for lower electronic states, 2 runs (76 to 81 atoms): 201 to 241 s each on 16 vCPUs (AMD EPYC).", "optB88-vdW single point on a slab in our DFT code, with a search for lower electronic states, 2 runs (76 to 81 atoms): 89 to 106 s each on 16 vCPUs (AMD EPYC).", "RPBE single point on a slab in our DFT code, with a search for lower electronic states, 2 runs (76 to 81 atoms): 56 to 88 s each on 16 vCPUs (AMD EPYC, Intel Xeon).", "searches for saddles and their ends with a learned potential, and not DFT (81 atoms): 26 s on one shared H100.", "rev-vdW-DF2 force constants of an adsorbate by finite differences in our DFT code (81 atoms): 648 s on 16 vCPUs (AMD EPYC)."]}